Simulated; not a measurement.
{"formula": "Sc3AgN", "space_group": "Imma", "property": "optical response and colour of a metal", "method": {"name": "r²SCAN", "program": "dft", "known_error": "In our tests on 21 metals, its reflectance near 633 nm missed the measured one by 4 percentage points in the median, but by 19 to 28 in copper, TiN and AuAl₂, and in an earlier test by 38 in VN."}, "notes": ["The spectrum is that of independent particles, without local fields or spin–orbit coupling. The free electrons' damping isn't calculated, but taken as 0.1 eV. The transitions between bands are smeared by 0.1 eV, and their lifetimes, which would smooth peaks and dips, are left out.", "A reflectance is a flat surface's at normal incidence, and the colour is that of its mirror reflection in daylight. They and ε are means over polarisations. The film is free-standing and has that mean ε, and the sunlight is AM1.5G. The sphere is far smaller than the wavelength, and a value for a range is a mean over photon energy. The dip is the lowest clear local minimum from 390 to 750 nm, and its place is only rough.", "r²SCAN puts the filled d bands of Ag too high, so any transitions from them begin too low, in a true metal by some tenths of an eV.", "The lowest plasmon is taken as the first energy at which ε₁ rises through zero with an ε₂ under 2, or under 5 if that zero is sharp. The strongest peak of energy loss can lie far higher. Over 8 eV ε₁ often grazes zero, so the plasmon can be many eV wide, and another zero could have counted. Its energy hasn't been tested against measurement."], "structure": {"cell": {"a": 6.284, "b": 8.738, "c": 6.244}, "sites": [["Sc", "4e", 0, 0.25, 0.0668], ["Sc", "8g", 0.25, 0.5345, 0.25], ["Ag", "4e", 0, 0.25, 0.505], ["N", "4a", 0, 0, 0]], "relaxed_in": "r²SCAN", "starting_structure": "a calculated one from the Alexandria database"}, "values": {"unscreened_plasma_energy_of_free_electrons_eV": 2.5, "least_unscreened_plasma_energy_over_polarisations_eV": 2.28, "polarisation_of_plasmon_and_onset": "along a", "lowest_plasmon_eV": 12.42, "interband_onset_eV": null, "reflectance_percent": {"450 nm": 37, "550 nm": 40, "633 nm": 40, "650 nm": 39}, "permittivity_at_633_nm": {"ε1": 6.3, "ε2": 12}, "dip_in_reflectance": {"wavelength_nm": 440, "reflectance_percent": 37}, "interband_ε2": {"0.5 eV": 19, "0.75 eV": 16, "1 eV": 18, "1.25 eV": 17, "1.5 eV": 15, "2 eV": 13, "3 eV": 9.9, "5 eV": 6.8}, "colour_CIELAB": {"L*": 70, "a*": -2, "b*": 3, "C*": 4}, "sunlight_absorbed_by_an_opaque_piece_percent": 56, "daylight_through_a_10_nm_film_percent": 35, "width_of_hyperbolic_range_eV": 0.0, "absorption_of_a_small_sphere_in_water_um2_per_um3": {"400 to 700 nm": 17, "700 to 1350 nm": 7.4}, "mean_interband_ε2_from_800_to_2500_nm": 17}, "ground_state": {"method": "r²SCAN", "program": "dft", "energy_above_hull_meV_per_atom": 0, "magnetic_order": "none"}, "notes_on_the_results": {"notes": ["The free electrons' plasma energy is 2.50 eV (2.8 along a, 2.4 along b and 2.3 along c). The plasmon is given for light polarised along a, where the crystal conducts best. That polarisation's ε₁ first rises through zero at 0.68 eV, but with an ε₂ of 17 that is too damped to count as a plasmon. The lowest zero that is sharp, or has little loss, is the plasmon at 12.42 eV.", "Up to 8 eV, the mean ε₂ of the transitions between bands has a local peak of 7.9 at 5.8 eV. For light polarised along a, the ε₂ of the transitions between bands is already over 1 at 0.3 eV, the lowest energy that is looked at, so no onset is given. A clear window, in which it stays under 1 just above the plasmon, is looked for only where the plasmon lies under 5 eV.", "At 633 nm, depending on the polarisation, it reflects 38% along a, 43% along b and 38% along c, a contrast of 4 points by the unrounded values.", "Between 0.5 and 5 eV, a small sphere of it in water absorbs with its most prominent peak at 4.13 eV, where its cross-section for each volume is 51 μm² per μm³ and ε is 0.06 + 6.2i for the polarisation that absorbs most. The sphere's plasmon needs ε₁ near −3.5 and a small ε₂.", "From 3.37 eV to 3.81 eV, ε₁ is negative for one polarisation and positive for another, and that is the widest of several such stretches. But to count as hyperbolic it has to be larger in size than ε₂ in both, and no such range is 0.05 eV wide. Within that stretch it comes nearest at 3.69 eV, where ε is 0.67 + 7.3i along a, 1.0 + 7.8i along b and −1.0 + 7.8i along c."]}, "run_times": {"this_property": ["r²SCAN single point with independent-particle optics (10 atoms, 7×7×7 k-mesh, 139 bands, k·p interpolation between the k-points): 2.1 min on 4 vCPUs (AMD EPYC)."]}}